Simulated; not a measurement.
{"formula": "Cu[B(OH)4]Cl", "space_group": "P4/n", "property": "phonon spectrum", "method": {"name": "harmonic phonons by finite displacements in r²SCAN", "program": "The DFT code for the forces and phonopy 4.13 for the interpolation, with our own scripts for the force constants and sums", "known_error": "In our tests of r²SCAN on magnetic insulators, mostly with a U, the highest optical frequency at Γ, without any longitudinal shift, was typically 1% from the measured one and at worst 35% (17 crystals), and the entropy, which lacks the spins' part, up to 22% too low (4)."}, "notes": ["The force constants are from frozen waves at 8 distinct wavevectors, on a superlattice that is at least 11 Å across.", "Its magnetic state has less symmetry than its space group, as has any distortion that comes with it, which can split modes, and where it makes two kinds of one named point, the softer is listed.", "The LO–TO splitting is from Born charges and ε∞ found by perturbation theory with PBEsol+U, on the crystal as relaxed in PBEsol+U, with a U of 7 eV on Cu, so the longitudinal modes and the highest frequency are less sure than the rest.", "The optical frequencies at Γ are without the shift of the longitudinal modes.", "The sums over the modes are given whether or not the crystal survives to each temperature, and leave out anharmonicity, thermal expansion and the spins' part.", "An instability between the calculated wavevectors could be missed, as could a weak one to a uniform strain.", "The Debye temperature is that of a Debye spectrum with the same mean frequency, and can lie far from the usual one, which rests on the sound waves.", "The dispersion's lines are in the reciprocal axes of the conventional cell, and run from Γ up to the wave that doubles the primitive cell. A point with * is interpolated, which is least sure for the lowest branches, and can make a real mode imaginary. At ζ = 0 the longitudinal modes have their shift for that direction. The moments make some equivalent directions unlike. Each line is only one of those, and its indices don't say which.", "The remaining notes are on the crystal's structure and ground state.", "r²SCAN can choose the wrong magnetic order, or give one to a crystal that really has none."], "caution": "The crystal's structure or ground state is in some doubt; see the notes after the results.", "values": {"has_imaginary_modes": false, "highest_frequency_cm-1": 3584, "optical_frequencies_at_gamma_cm-1": [88, 109, 116, 116, 128, 128, 132, 132, 146, 146, 194, 194, 203, 229, 229, 229, 257, 388, 388, 390, 390, 396, 416, 444, 465, 531, 532, 535, 535, 581, 599, 600, 620, 624, 627, 628, 628, 631, 663, 786, 811, 913, 913, 954, 954, 975, 1056, 1190, 1208, 1235, 1252, 1257, 1258, 1261, 1261, 3502, 3502, 3504, 3504, 3518, 3524, 3563, 3567], "highest_longitudinal_frequency_at_gamma_cm-1": 3584, "frequencies_at_zone_boundary_cm-1": {"Z": [36, 36, 71, 109, 120, 120, 124, 124, 136, 136, 140, 147, 166, 191, 191, 192, 224, 224, 233, 254, 386, 387, 387, 390, 390, 428, 445, 472, 527, 527, 539, 540, 556, 580, 604, 604, 624, 626, 627, 659, 677, 686, 788, 809, 913, 914, 952, 953, 977, 1091, 1208, 1216, 1225, 1245, 1248, 1248, 1273, 1273, 3502, 3502, 3504, 3504, 3516, 3525, 3566, 3575], "X": [67, 67, 93, 93, 108, 108, 124, 124, 135, 135, 171, 171, 185, 185, 193, 193, 219, 219, 262, 262, 321, 321, 384, 384, 412, 412, 470, 470, 530, 530, 545, 545, 600, 600, 607, 607, 622, 622, 630, 630, 653, 653, 802, 802, 932, 932, 955, 955, 1007, 1007, 1197, 1197, 1236, 1236, 1267, 1267, 1287, 1287, 3503, 3503, 3515, 3515, 3527, 3527, 3565, 3565], "R": [69, 69, 97, 97, 118, 118, 132, 132, 142, 142, 158, 158, 182, 182, 199, 199, 216, 216, 259, 259, 321, 321, 385, 385, 415, 415, 472, 472, 531, 531, 540, 540, 576, 576, 607, 607, 622, 622, 630, 630, 683, 683, 801, 801, 937, 937, 951, 951, 1010, 1010, 1202, 1202, 1231, 1231, 1266, 1266, 1271, 1271, 3503, 3503, 3514, 3514, 3523, 3523, 3562, 3562], "A": [78, 78, 98, 99, 120, 120, 139, 139, 151, 151, 162, 162, 182, 182, 212, 212, 214, 214, 267, 267, 292, 292, 361, 361, 412, 412, 489, 489, 516, 516, 546, 546, 581, 581, 593, 593, 631, 631, 634, 634, 687, 687, 804, 804, 925, 926, 973, 974, 994, 994, 1199, 1199, 1232, 1232, 1249, 1249, 1290, 1290, 3503, 3504, 3517, 3517, 3519, 3520, 3562, 3562], "M": [85, 85, 109, 109, 129, 129, 132, 132, 134, 134, 165, 165, 179, 179, 212, 212, 214, 214, 272, 272, 285, 286, 361, 361, 407, 408, 488, 488, 523, 523, 538, 538, 595, 595, 610, 611, 630, 630, 633, 633, 656, 656, 804, 804, 919, 919, 975, 975, 991, 992, 1196, 1196, 1235, 1235, 1252, 1252, 1312, 1312, 3504, 3504, 3517, 3518, 3520, 3520, 3564, 3564]}, "dispersion_cm-1": {"(ζ, 0, 0)": {"ζ = 0": [0, 0, 0, 88, 109, 116, 116, 128, 129, 132, 146, 146, 152, 194, 200, 203, 229, 229, 229, 257, 388, 388, 390, 395, 396, 416, 444, 465, 531, 535, 535, 557, 581, 600, 603, 620, 624, 627, 628, 628, 631, 663, 786, 811, 913, 946, 954, 954, 975, 1056, 1190, 1208, 1235, 1252, 1257, 1258, 1261, 1308, 3502, 3504, 3504, 3518, 3524, 3546, 3563, 3567], "ζ = 1/4*": [30, 50, 81, 102, 107, 118, 119, 128, 129, 133, 145, 158, 159, 194, 195, 205, 215, 226, 241, 260, 352, 366, 382, 388, 406, 415, 459, 470, 531, 535, 539, 546, 591, 599, 611, 612, 618, 626, 628, 631, 640, 660, 791, 809, 919, 948, 950, 956, 983, 1040, 1192, 1204, 1234, 1244, 1261, 1267, 1268, 1303, 3502, 3504, 3508, 3517, 3523, 3538, 3565, 3566], "ζ = 1/2": [67, 67, 93, 93, 108, 108, 124, 124, 135, 135, 171, 171, 185, 185, 193, 193, 219, 219, 262, 262, 321, 321, 384, 384, 412, 412, 470, 470, 530, 530, 545, 545, 600, 600, 607, 607, 622, 622, 630, 630, 653, 653, 802, 802, 932, 932, 955, 955, 1007, 1007, 1197, 1197, 1236, 1236, 1267, 1267, 1287, 1287, 3503, 3503, 3515, 3515, 3527, 3527, 3565, 3565]}, "(ζ, ζ, 0)": {"ζ = 0": [0, 0, 0, 88, 109, 116, 116, 128, 129, 132, 146, 146, 152, 194, 199, 203, 229, 229, 229, 257, 388, 388, 390, 395, 396, 416, 444, 465, 532, 535, 535, 557, 581, 600, 603, 620, 624, 627, 628, 628, 631, 663, 786, 811, 913, 947, 954, 954, 975, 1056, 1190, 1208, 1235, 1252, 1257, 1258, 1261, 1308, 3502, 3504, 3504, 3518, 3524, 3546, 3563, 3567], "ζ = 1/4*": [42, 84, 89, 107, 119, 120, 125, 125, 134, 142, 152, 158, 161, 184, 199, 201, 207, 229, 249, 261, 334, 347, 376, 378, 404, 413, 470, 477, 529, 532, 539, 545, 588, 604, 605, 618, 618, 629, 630, 630, 645, 659, 795, 808, 916, 938, 962, 962, 984, 1027, 1193, 1201, 1234, 1239, 1256, 1260, 1284, 1311, 3503, 3504, 3511, 3514, 3522, 3534, 3565, 3565], "ζ = 1/2": [85, 85, 109, 109, 129, 129, 132, 132, 134, 134, 165, 165, 179, 179, 212, 212, 214, 214, 272, 272, 285, 286, 361, 361, 407, 408, 488, 488, 523, 523, 538, 538, 595, 595, 610, 611, 630, 630, 633, 633, 656, 656, 804, 804, 919, 919, 975, 975, 991, 992, 1196, 1196, 1235, 1235, 1252, 1252, 1312, 1312, 3504, 3504, 3517, 3518, 3520, 3520, 3564, 3564]}, "(0, 0, ζ)": {"ζ = 0": [0, 0, 0, 88, 116, 116, 128, 129, 132, 132, 146, 146, 160, 194, 194, 204, 229, 229, 229, 257, 388, 388, 389, 390, 396, 416, 444, 465, 531, 532, 535, 535, 581, 599, 600, 620, 624, 627, 628, 628, 663, 672, 786, 811, 913, 913, 954, 954, 975, 1095, 1190, 1208, 1235, 1252, 1257, 1258, 1261, 1261, 3502, 3502, 3504, 3504, 3518, 3524, 3563, 3584], "ζ = 1/4*": [25, 25, 50, 98, 118, 118, 126, 126, 134, 134, 143, 146, 163, 192, 193, 197, 227, 227, 231, 255, 387, 387, 390, 390, 391, 422, 444, 469, 528, 529, 538, 538, 578, 581, 601, 602, 624, 627, 628, 660, 662, 680, 787, 810, 913, 914, 953, 954, 976, 1093, 1198, 1212, 1231, 1249, 1251, 1251, 1269, 1269, 3502, 3502, 3504, 3504, 3517, 3524, 3564, 3580], "ζ = 1/2": [36, 36, 71, 109, 120, 120, 124, 124, 136, 136, 140, 147, 166, 191, 191, 192, 224, 224, 233, 254, 386, 387, 387, 390, 390, 428, 445, 472, 527, 527, 539, 540, 556, 580, 604, 604, 624, 626, 627, 659, 677, 686, 788, 809, 913, 914, 952, 953, 977, 1091, 1208, 1216, 1225, 1245, 1248, 1248, 1273, 1273, 3502, 3502, 3504, 3504, 3516, 3525, 3566, 3575]}}, "density_of_states": {"bin_width_cm-1": 200, "percent_of_modes": [23, 13, 15, 13, 10, 3, 11, 0, 0, 0, 0, 0, 0, 0, 0, 0, 0, 12]}, "mean_frequency_cm-1": 913, "mean_frequency_by_element_cm-1": {"Cu": 198, "H": 1685, "B": 854, "O": 529, "Cl": 133}, "debye_temperature_of_the_mean_frequency_K": 1751, "widest_gap_cm-1": 2190, "branch_groups": [{"branches": 20, "range_cm-1": [0, 272], "kinetic_energy_percent": {"O": 40, "Cl": 30, "Cu": 24}}, {"branches": 6, "range_cm-1": [285, 428], "kinetic_energy_percent": {"O": 71, "Cu": 13}}, {"branches": 2, "range_cm-1": [444, 489], "kinetic_energy_percent": {"O": 80, "H": 11}}, {"branches": 14, "range_cm-1": [516, 690], "kinetic_energy_percent": {"H": 56, "O": 39}}, {"branches": 2, "range_cm-1": [786, 811], "kinetic_energy_percent": {"O": 88, "H": 12}}, {"branches": 6, "range_cm-1": [913, 1095], "kinetic_energy_percent": {"B": 61, "O": 24, "H": 14}}, {"branches": 2, "range_cm-1": [1190, 1216], "kinetic_energy_percent": {"H": 87, "O": 13}}, {"branches": 6, "range_cm-1": [1225, 1312], "kinetic_energy_percent": {"H": 75, "B": 14, "O": 11}}, {"branches": 6, "range_cm-1": [3502, 3546], "kinetic_energy_percent": {"H": 94}}, {"branches": 2, "range_cm-1": [3562, 3584], "kinetic_energy_percent": {"H": 94}}], "zero_point_energy_meV_per_atom": 169.7, "vibrational_free_energy_meV_per_atom": {"50 K": 170, "100 K": 168, "200 K": 162, "298 K": 150, "600 K": 90, "1000 K": -34}, "vibrational_entropy_J_per_K_mol_atoms": {"50 K": 1.0, "100 K": 3.6, "200 K": 8.9, "298 K": 13.5, "600 K": 24.6, "1000 K": 34.6}, "isochoric_heat_capacity_J_per_K_mol_atoms": {"50 K": 2.3, "100 K": 5.5, "200 K": 9.9, "298 K": 13.2, "600 K": 18.3, "1000 K": 20.9}, "isochoric_specific_heat_at_298_K_J_per_g_K": 0.815, "mean_on_site_force_constant_N_per_m": {"Cu": 219, "H": 265, "B": 532, "O": 509, "Cl": 42}, "rms_displacement_along_one_axis_at_298_K_Å": {"Cu": 0.103, "H": 0.168, "B": 0.096, "O": 0.108, "Cl": 0.128}, "rms_displacement_along_one_axis_at_0_K_Å": {"Cu": 0.045, "H": 0.137, "B": 0.055, "O": 0.06, "Cl": 0.063}, "rms_displacement_by_axis_at_298_K_Å": {"Cu": {"c": 0.14, "perpendicular to c": 0.078}, "H": {"c": 0.188, "perpendicular to c": 0.157}, "B": {"c": 0.123, "perpendicular to c": 0.079}, "O": {"c": 0.134, "perpendicular to c": 0.091}, "Cl": {"c": 0.127, "perpendicular to c": 0.128}}}, "structure": {"origin_choice": 2, "cell": {"a": 6.131, "c": 5.672}, "sites": [["Cu", "2c", 0.25, 0.25, 0.1275], ["H", "8g", 0.0651, 0.5941, 0.245], ["B", "2a", 0.25, 0.75, 0], ["O", "8g", 0.0632, 0.8056, 0.8496], ["Cl", "2c", 0.25, 0.25, 0.6426]], "relaxed_in": "r²SCAN", "starting_structure": "a measured one from the Crystallography Open Database"}, "ground_state": {"method": "r²SCAN", "program": "dft", "energy_above_hull_meV_per_atom": 3, "magnetic_order": "antiferromagnetic"}, "notes_on_the_results": {"notes": ["The zone's boundary is listed only where a wave doubles the cell. The softest mode there has 39% of its kinetic energy on Cu, 38% on O and 14% on Cl, and moves the atoms mostly perpendicular to c.", "The forces are those of its calculated antiferromagnetic order at 0 K.", "The remaining notes are on the crystal's structure and ground state.", "Without a U, the gap in r²SCAN of a compound with moments on an open d shell can be several times too narrow."]}, "run_times": {"this_property": ["r²SCAN single point, 159 runs (spin-polarised): from 18 s (44 atoms, 4×4×4 k-mesh) to 65 s (88 atoms, 32 k-points) on 16 vCPUs, summing to 1.7 h.", "PBEsol+U single point, 2 runs (44 atoms, 3×3×3 k-mesh, spin-polarised): 7 to 8 s each on 16 vCPUs (AMD EPYC).", "PBEsol+U search for the lowest filling of the orbitals (44 atoms, 8 k-points, spin-polarised, light settings): 13 s on 4 vCPUs (AMD EPYC).", "PBEsol+U relaxation, 2 runs (44 atoms, spin-polarised): 22 s (3×3×3 k-mesh, 10 steps) and 23 s (108 k-points, 2 steps) on 16 vCPUs (AMD EPYC).", "PBEsol+U single point with band energies, 3 runs (44 atoms, 108 k-points, spin-polarised): from 22 s (bands at 25 k-points) to 36 s (bands at 74 k-points) on 16 vCPUs (AMD EPYC), summing to 91 s.", "PBEsol+U DFPT permittivity and Born charges with their ground state (44 atoms, 48 k-points, further k-points of its own for the field's response, spin-polarised): 84 s on 16 vCPUs (AMD EPYC).", "phonopy, phonon spectrum and thermal properties from given force constants (22 atoms): 17 s on 4 vCPUs (Intel Xeon).", "phonopy, phonon density of states from given force constants (22 atoms): 7 s on 4 vCPUs (Intel Xeon).", "phonopy, phonon dispersion from given force constants (22 atoms): 2 s on 4 vCPUs (Intel Xeon).", "Together these used 28 vCPU-hours."]}}